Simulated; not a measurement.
{"material": "amorphous SiO₂/largely crystalline HfO₂ with an oxide layer of 50% Ga and 50% In", "family": "dipole layers between amorphous silica and largely crystalline hafnia", "design": {"dopant": "Ga", "codopant": "In", "share": 50}, "added_cations_1e14_per_cm2": {"Ga": 3.63, "In": 3.63}, "method": "Learned potentials made this structure. NEP89 quenched the two films, and PET-MAD relaxed them, and then, with every mass set to 25 u, melted the middle of the stack at 5000 K, held it at 3200 K for 4.5 ps, cooled it to 1400 K in 9 ps and then to 100 K, and relaxed it. r²SCAN at 500 eV (PAW, Γ point, dipole correction) then relaxed it for up to 12 steps, towards 0.12 eV/Å. Atoms tagged 0 stayed where the potentials put them, and those tagged 2 moved as one body. The undoped stacks' and crystalline oxides' values were calculated beforehand in the DFT code, with the same PAW files. A threshold shift is the vacuum step of a blank, which is the same stack with a layer of HfO₂, less this stack's.", "check_against_measurements": "This method missed its check: for six elements, differences between mean shifts were 0.32 V off, where 0.25 was allowed and predicting no change gives 0.44. That supports a large change's direction, and not its size. The other quantities are unchecked. No measured shift was compared for Ga. No measured shift was compared for In.", "limits": "There is no silicon channel, gate metal or fixed charge, and the layer was put at the interface by hand. The potentials have no explicit long-range electrostatics. PET-MAD's energies favour large dipoles more than r²SCAN's do, so it probably exaggerates differences between layers. The slab's free faces can set its gap. The melt's height is fixed by an assumed volume for each oxide, which the added thickness mostly repeats.", "note": "This is one small glass. Its step scatters from glass to glass by 0.6 to 1.2 V, depending on the layer, so only the mean of many is a prediction. A state's shares are as the DFT code divides it among the atoms, and another division would give other shares.", "zero_of_the_shifts": "The blank only adds HfO₂ to HfO₂, which should shift nothing, yet its vacuum step lies 0.26 ± 0.05 V from that of the stack with no layer, for an unknown cause. So the zero of these shifts is unsure by about that much, and those from the blank were mostly more negative than the measured ones. This layer's mean shift is negative from the blank and positive from the stack with no layer, so the calculation doesn't show which way it moves a threshold.", "threshold_shift_of_all_cells_V": {"mean": -0.091, "standard_error": 0.069, "cells": 128, "mean_from_the_stack_with_no_layer": 0.173}, "r2SCAN": {"vacuum_step_hafnia_less_silica_eV": -3.933, "slab_gap_eV": 1.472, "highest_filled_state_shares": {"O": 0.95, "Si": 0.04, "Hf": 0.01, "Ga": 0.0, "In": 0.0}, "lowest_empty_state_shares": {"O": 0.56, "Si": 0.02, "Hf": 0.11, "Ga": 0.04, "In": 0.28}, "threshold_shift_V": 2.075, "largest_force_left_eV_per_angstrom": 0.463, "dopants": {"Ga": {"effective_coordination_number": 4.07, "oxygen_bond_angstrom": 1.856, "share_of_its_oxygens_on_Si": 0.44, "share_of_its_oxygens_on_Hf": 0.62}, "In": {"effective_coordination_number": 4.63, "oxygen_bond_angstrom": 2.133, "share_of_its_oxygens_on_Si": 0.41, "share_of_its_oxygens_on_Hf": 0.65}}, "Si_O_Si_bridges": 40, "oxygens_on_one_Si": 17, "O_O_bonds": 0}, "structure_from_the_learned_potentials": {"cell_angstrom": [10.5, 10.5, 29.0], "elements": "O O Si O Si O O O O O Si Si O O O O O O O Si O O Si O O O O O Si O O O O Si O Si O Si O O Si O O O Si O O O Si O Si Si Si Si Si O O O O O O O O O Si Si Si Si O Si O Si Hf O O O Hf Hf O O O O O O Hf Hf O O O O O O O O O O O O O O O Hf Hf O O Hf Hf O O Hf Hf O O O Hf O O Hf Hf Hf O Hf O O O O O Hf O O Hf Hf O Hf O O O O Hf Hf O O Hf Hf O O Ga In O O O O O In O Ga In Ga O O O Ga In O", "tags": "00010011011110000011101100110101000001010110010010111111110011111000000011221221212122212111122122222211211112222122112211212112221121111212111211111111111111111111", "positions_angstrom": [[3.497, 2.172, 6.385], [4.709, 10.22, 8.712], [0.591, 2.062, 8.747], [7.654, 2.63, 9.583], [2.102, 1.363, 6.395], [1.678, 7.81, 5.287], [0.704, 2.076, 10.393], [3.29, 3.638, 11.522], [9.574, 1.588, 8.403], [8.735, 0.253, 10.476], [6.852, 3.993, 9.874], [9.18, 5.313, 11.537], [4.112, 6.106, 10.861], [1.025, 2.388, 5.73], [9.637, 4.157, 6.478], [4.038, 8.484, 5.939], [7.383, 0.137, 8.354], [5.687, 0.768, 6.545], [0.732, 1.772, 15.435], [3.292, 5.207, 11.972], [9.827, 6.377, 10.537], [10.448, 8.305, 9.02], [4.852, 10.222, 10.335], [7.741, 4.91, 10.93], [1.365, 6.654, 7.668], [8.922, 6.267, 8.098], [8.001, 8.195, 9.901], [2.229, 7.665, 9.943], [2.509, 8.99, 6.045], [1.693, 5.811, 15.549], [2.26, 10.498, 5.52], [4.118, 1.053, 10.91], [4.19, 7.248, 8.316], [8.236, 1.189, 9.222], [9.948, 6.637, 5.752], [6.011, 10.142, 7.686], [7.526, 5.428, 6.058], [3.821, 7.41, 9.936], [5.747, 3.474, 6.46], [0.632, 8.501, 13.965], [4.978, 2.168, 6.999], [9.204, 6.13, 13.041], [10.133, 4.054, 11.763], [4.911, 2.234, 8.642], [9.001, 5.64, 6.607], [6.36, 10.152, 10.909], [5.216, 6.1, 6.42], [1.629, 1.094, 7.944], [0.199, 2.54, 11.863], [0.963, 3.523, 8.107], [1.94, 1.958, 14.362], [9.24, 7.289, 9.332], [10.23, 9.229, 15.065], [4.525, 2.564, 11.413], [7.842, 9.474, 10.947], [1.794, 5.775, 12.128], [3.905, 5.322, 13.514], [8.191, 8.951, 12.432], [6.573, 4.87, 8.513], [2.074, 9.091, 7.598], [6.48, 7.124, 14.166], [5.62, 3.546, 10.771], [9.596, 1.688, 12.678], [5.084, 2.216, 12.911], [5.488, 7.666, 15.286], [6.244, 4.941, 6.906], [4.938, 7.596, 6.948], [1.471, 7.997, 8.593], [6.199, 8.6, 7.22], [1.042, 6.544, 6.069], [1.518, 5.007, 5.785], [0.704, 3.779, 6.504], [9.817, 8.882, 19.515], [9.065, 10.254, 17.68], [6.354, 6.506, 21.898], [9.854, 3.983, 21.708], [6.488, 3.979, 19.538], [8.104, 5.391, 22.19], [8.1, 9.27, 23.644], [8.143, 10.369, 20.124], [6.354, 3.982, 21.706], [4.872, 2.674, 19.39], [2.854, 6.506, 21.899], [6.319, 8.494, 16.443], [4.603, 5.392, 22.19], [1.102, 0.143, 22.176], [8.107, 6.831, 23.71], [8.055, 2.704, 20.145], [9.853, 1.263, 21.89], [0.926, 7.748, 19.935], [9.699, 5.041, 17.965], [6.566, 5.623, 18.194], [8.221, 5.204, 20.066], [4.601, 9.271, 23.648], [4.604, 6.83, 23.713], [1.199, 4.625, 19.855], [6.351, 9.234, 21.694], [4.602, 4.017, 23.659], [9.854, 6.509, 21.888], [4.602, 1.575, 23.704], [9.854, 9.237, 21.692], [6.354, 7.981, 23.28], [3.606, 4.891, 15.369], [4.548, 10.381, 20.054], [2.854, 9.232, 21.694], [4.587, 6.312, 18.206], [9.817, 3.863, 19.591], [2.5, 2.061, 18.547], [4.24, 8.531, 14.77], [1.102, 5.391, 22.189], [9.854, 7.979, 23.275], [1.104, 4.017, 23.661], [1.103, 1.575, 23.706], [7.119, 2.892, 17.831], [2.854, 7.98, 23.281], [2.853, 1.258, 21.888], [2.69, 7.22, 18.108], [4.286, 0.988, 18.374], [9.854, 2.725, 23.288], [6.353, 2.724, 23.286], [8.7, 3.256, 15.244], [7.647, 9.948, 16.222], [8.102, 4.017, 23.662], [9.755, 7.565, 17.911], [2.852, 3.982, 21.705], [4.298, 0.735, 16.43], [10.017, 2.166, 18.49], [4.602, 0.142, 22.174], [1.099, 6.83, 23.71], [6.353, 1.258, 21.892], [8.146, 1.336, 18.716], [3.031, 3.772, 19.467], [8.103, 1.575, 23.708], [2.604, 8.731, 19.566], [0.894, 10.273, 19.709], [4.741, 7.944, 19.379], [2.917, 0.66, 14.238], [1.102, 9.27, 23.646], [4.828, 1.777, 14.756], [8.103, 0.145, 22.175], [3.378, 4.697, 17.687], [4.616, 5.157, 19.984], [6.322, 9.179, 19.641], [2.853, 2.724, 23.284], [3.03, 2.99, 15.018], [8.872, 8.274, 15.284], [8.334, 6.356, 18.469], [2.924, 9.653, 15.759], [0.845, 9.587, 16.26], [6.763, 1.111, 15.462], [5.418, 3.56, 15.564], [6.435, 0.136, 18.149], [9.252, 0.068, 14.942], [0.898, 6.29, 17.562], [2.816, 9.966, 17.966], [7.128, 3.03, 15.991], [0.916, 0.8, 17.716], [8.121, 7.582, 13.585], [7.848, 7.91, 19.461], [1.433, 2.529, 12.961], [4.342, 8.726, 10.726], [9.534, 1.867, 14.47], [0.815, 6.472, 13.688], [4.809, 6.404, 16.145]]}, "structure_after_r2SCAN": {"cell_angstrom": [10.5, 10.5, 29.0], "elements": "O O Si O Si O O O O O Si Si O O O O O O O Si O O Si O O O O O Si O O O O Si O Si O Si O O Si O O O Si O O O Si O Si Si Si Si Si O O O O O O O O O Si Si Si Si O Si O Si Hf O O O Hf Hf O O O O O O Hf Hf O O O O O O O O O O O O O O O Hf Hf O O Hf Hf O O Hf Hf O O O Hf O O Hf Hf Hf O Hf O O O O O Hf O O Hf Hf O Hf O O O O Hf Hf O O Hf Hf O O Ga In O O O O O In O Ga In Ga O O O Ga In O", "tags": "00010011011110000011101100110101000001010110010010111111110011111000000011221221212122212111122122222211211112222122112211212112221121111212111211111111111111111111", "positions_angstrom": [[3.497, 2.172, 6.385], [4.709, 10.22, 8.712], [0.591, 2.062, 8.747], [7.661, 2.625, 9.622], [2.102, 1.363, 6.395], [1.678, 7.81, 5.287], [0.812, 1.97, 10.337], [3.129, 3.413, 10.713], [9.574, 1.588, 8.403], [8.682, 0.238, 10.477], [6.842, 4.001, 9.843], [9.145, 5.222, 11.406], [4.112, 5.944, 10.619], [1.025, 2.388, 5.73], [9.637, 4.157, 6.478], [4.038, 8.484, 5.939], [7.383, 0.137, 8.354], [5.687, 0.768, 6.545], [0.778, 1.556, 15.18], [3.213, 4.86, 11.441], [9.806, 6.364, 10.508], [10.448, 8.305, 9.02], [4.79, 10.066, 10.302], [7.665, 4.958, 10.89], [1.365, 6.654, 7.668], [8.922, 6.267, 8.098], [7.972, 8.186, 9.856], [2.233, 7.668, 9.944], [2.509, 8.99, 6.045], [1.73, 5.581, 15.037], [2.26, 10.498, 5.52], [3.865, 0.826, 10.664], [4.19, 7.248, 8.316], [8.236, 1.189, 9.222], [9.948, 6.637, 5.752], [6.011, 10.142, 7.686], [7.526, 5.428, 6.058], [3.809, 7.334, 9.889], [5.747, 3.474, 6.46], [0.606, 8.33, 13.526], [4.978, 2.168, 6.999], [9.238, 5.941, 12.929], [9.979, 3.881, 11.537], [4.911, 2.234, 8.642], [9.001, 5.64, 6.607], [6.29, 10.14, 10.925], [5.216, 6.1, 6.42], [1.629, 1.094, 7.944], [0.267, 2.497, 11.731], [0.963, 3.523, 8.107], [1.95, 1.825, 14.07], [9.232, 7.301, 9.303], [10.213, 9.001, 14.669], [4.437, 2.406, 10.51], [7.777, 9.458, 10.893], [1.717, 5.437, 11.635], [3.793, 4.859, 12.999], [8.115, 8.897, 12.376], [6.573, 4.87, 8.513], [2.074, 9.091, 7.598], [6.416, 6.806, 13.643], [5.562, 3.614, 10.664], [9.832, 1.446, 12.492], [4.865, 2.122, 12.303], [5.388, 7.401, 14.699], [6.244, 4.941, 6.906], [4.938, 7.596, 6.948], [1.471, 7.997, 8.593], [6.199, 8.6, 7.22], [1.042, 6.544, 6.069], [1.518, 5.007, 5.785], [0.704, 3.779, 6.504], [9.823, 8.639, 18.923], [9.07, 9.991, 17.189], [6.364, 6.217, 21.322], [9.864, 3.694, 21.132], [6.486, 3.704, 18.952], [8.114, 5.102, 21.614], [8.11, 8.981, 23.068], [8.122, 10.105, 19.574], [6.364, 3.693, 21.131], [4.881, 2.399, 18.81], [2.864, 6.217, 21.324], [6.189, 8.347, 15.776], [4.613, 5.103, 21.614], [1.112, -0.146, 21.6], [8.117, 6.542, 23.134], [8.06, 2.455, 19.601], [9.863, 0.974, 21.314], [0.939, 7.525, 19.382], [9.708, 4.757, 17.391], [6.572, 5.358, 17.634], [8.232, 4.95, 19.501], [4.611, 8.982, 23.072], [4.614, 6.542, 23.138], [1.209, 4.351, 19.323], [6.361, 8.945, 21.119], [4.612, 3.728, 23.084], [9.864, 6.22, 21.312], [4.611, 1.286, 23.129], [9.864, 8.948, 21.117], [6.364, 7.692, 22.705], [3.624, 4.618, 14.862], [4.584, 10.137, 19.473], [2.864, 8.943, 21.118], [4.579, 6.05, 17.669], [9.834, 3.612, 19.01], [2.538, 1.791, 17.969], [4.054, 8.118, 14.159], [1.112, 5.102, 21.613], [9.864, 7.69, 22.7], [1.114, 3.728, 23.085], [1.113, 1.286, 23.131], [7.095, 2.603, 17.289], [2.864, 7.691, 22.705], [2.862, 0.969, 21.313], [2.693, 6.952, 17.584], [4.326, 0.707, 17.726], [9.863, 2.436, 22.712], [6.363, 2.435, 22.711], [8.767, 3.081, 14.919], [7.577, 9.752, 15.681], [8.112, 3.728, 23.087], [9.789, 7.266, 17.386], [2.862, 3.693, 21.129], [4.383, 0.392, 15.794], [10.036, 1.895, 17.993], [4.612, -0.147, 21.599], [1.108, 6.541, 23.135], [6.363, 0.97, 21.316], [8.163, 1.088, 18.181], [3.048, 3.476, 18.895], [8.113, 1.286, 23.133], [2.628, 8.473, 18.991], [0.92, 10.028, 19.174], [4.759, 7.675, 18.839], [2.807, 0.498, 13.703], [1.112, 8.981, 23.071], [4.839, 1.593, 14.072], [8.113, -0.144, 21.599], [3.365, 4.452, 17.174], [4.629, 4.877, 19.438], [6.33, 8.926, 19.065], [2.863, 2.435, 22.709], [3.097, 2.682, 14.834], [8.847, 8.072, 14.946], [8.347, 6.081, 17.889], [2.897, 9.437, 15.125], [0.866, 9.309, 15.83], [6.808, 0.934, 14.838], [5.453, 3.374, 14.978], [6.466, -0.13, 17.559], [9.286, -0.137, 14.583], [0.918, 6.013, 16.961], [2.872, 9.712, 17.414], [7.11, 2.82, 15.438], [0.946, 0.553, 17.192], [8.09, 7.36, 13.294], [7.838, 7.654, 18.85], [1.449, 2.739, 12.856], [4.408, 8.561, 10.739], [9.578, 1.663, 14.226], [0.92, 6.347, 13.18], [4.804, 6.151, 15.637]]}, "run_times": ["melt and quench of 2 cells with the learned potential PET-MAD, 64 runs (164 atoms): 2,065 to 4,685 s each on 4 vCPUs (AMD EPYC, Intel Xeon).", "r²SCAN relaxation, 128 runs (164 atoms): 97 to 764 s each on 16 vCPUs (AMD EPYC, Intel Xeon).", "HSE06 single point, 4 runs (164 atoms): 404 to 773 s each on 16 vCPUs (AMD EPYC, Intel Xeon)."]}